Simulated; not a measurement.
{"film": "amorphous In–Ga oxide (In:Ga = 3:1)", "defect": "none", "method": "Plane-wave PAW DFT in VASP 6.6.1, with the potentials In_d, Ga_d_GW, Zn, O and H, at 450 eV, in a periodic amorphous cell of about 72 metal atoms, made self-consistent at the one k-point (¼, ¼, ¼). Each run begins with a rough one in PBEsol, which in a charged cell gives a BRMIX warning, as it starts from neutral atoms. Every run is a single point at a structure that r²SCAN relaxed in our DFT code, in a cell that a learned potential had quenched. The O K edge is the absorption of X-rays by one O's 1s electron, in the dipole approximation, as the mean of three polarisations. The cell is made self-consistent, without spin, with a whole 1s electron or half of one taken from that O and from the cell, in the meta-GGA r²SCAN or LAK. With that density held, the empty levels are found at four special k-points. A line's energy is its level, plus the cost in total energy of the whole hole in the same functional, plus one constant for each method, which puts crystalline ZnO's highest peak at 537.6 eV, the median of seven published spectra, which span 1.1 eV. Lines are Gaussians, 1 eV wide at half height, and there are no vibrations or excitations of a second electron. Everything is for 528 to 548 eV. The edge is where the cross-section first reaches 0.25 Mb, the mean energy is weighted by it, and a peak is a maximum that stands out by 3% of the highest. An initial-state shift is the depth of r²SCAN's 1s level with no hole, less the mean in the perfect cell. The O were drawn at random. In, Ga and Zn count as bonded to O within 2.65, 2.35 and 2.5 Å, and to H within 2.45, 2.2 and 2.25, and H to O within 1.3.", "film's_making": "The film is modelled by 8 cubic, periodic and stoichiometric cells of 180 atoms, with no surface and no hydrogen of their own. A learned potential cooled each from a melt, at 10 K/ps from 1,900 to 700 K, at no pressure. r²SCAN relaxed the cells to zero pressure, though a cube keeps a shear stress of about 1 GPa, and aged them: it put a vacancy (neutral, and +2) or a proton at each O, or a hydride beside each metal atom, relaxed, undid that and relaxed again, and kept any form that was over 0.04 eV lower with no O–O or metal–metal bond. A wider search can still find lower ones. A sputtered or ALD film isn't made so, and its structure may differ.", "known_errors": "At three sites in r²SCAN with a whole hole, a 3×3×3 mesh in place of the four k-points changed the cross-section by 1% on average, and moved the edge and peaks by at most 0.1 eV, though a faint peak can come or go. No larger cell was tried, and no second code has repeated a spectrum.", "lab_check": "Six measured peaks of crystalline β-Ga₂O₃, In₂O₃ and Mg(OH)₂ were compared with our nearest ones. On the scale that we had fixed beforehand, from the highest peaks of ZnO and MgO, r²SCAN's with a whole hole were 1.0 eV off on average, or 30% of the peaks' spacing, which misses our bar of 15%. That matched different peaks of MgO, so after seeing the spectra we set the scale here on ZnO alone. On it the miss is 0.5 eV (15%) with a whole hole in either functional, which is no fresh test. Half a hole does as well on the oxides, but gives no separate first peak in the hydroxide. The heights weren't checked, and we found no measured spectrum of a film like these or of a defect.", "series": "O K edges: perfect cells of amorphous In–Ga oxide (In:Ga = 3:1)", "cell": {"name": "cell 1", "atoms": "In54 Ga18 O108", "side_Å": 13.27, "film's_density_g/cm³": 6.51}, "atoms": [{"O": "atom 155", "neighbours_(and_how_many_O_each_metal_has)": "Ga at 1.91 Å (4 O), Ga at 1.98 Å (4 O), In at 2.23 Å (5 O), In at 2.27 Å (5 O)", "initial-state_shift_in_r²SCAN_eV": 0.92, "cross-section_in_Mb_at_every_0.5_eV_from_528_eV": {"r²SCAN, whole hole": "0.00 0.00 0.00 0.00 0.00 0.00 0.00 0.02 0.09 0.20 0.41 0.72 0.96 1.12 1.18 1.19 1.13 0.94 0.85 0.82 0.83 0.90 0.76 0.57 0.49 0.44 0.41 0.42 0.40 0.36 0.33 0.30 0.27 0.28 0.30 0.31 0.30 0.30 0.29 0.29 0.28"}, "peaks_in_eV_(and_Mb)": {"r²SCAN, whole hole": "535.5 (1.19), 538.4 (0.90)", "r²SCAN, half a hole": "535.6 (1.20), 538.3 (1.21)", "LAK, whole hole": "534.9 (1.19), 538.4 (0.82)"}, "edge_eV": {"r²SCAN, whole hole": 532.64, "r²SCAN, half a hole": 532.53, "LAK, whole hole": 532.61}, "mean_energy_eV": {"r²SCAN, whole hole": 538.36, "r²SCAN, half a hole": 538.68, "LAK, whole hole": 538.32}}, {"O": "atom 99", "neighbours_(and_how_many_O_each_metal_has)": "In at 2.12 Å (5 O), In at 2.14 Å (5 O), In at 2.16 Å (6 O), In at 2.34 Å (7 O)", "initial-state_shift_in_r²SCAN_eV": -0.09, "cross-section_in_Mb_at_every_0.5_eV_from_528_eV": {"r²SCAN, whole hole": "0.00 0.00 0.00 0.00 0.01 0.03 0.08 0.22 0.46 0.73 0.87 0.92 0.84 0.60 0.46 0.51 0.67 0.78 0.78 0.72 0.69 0.70 0.81 0.82 0.70 0.61 0.56 0.46 0.36 0.34 0.34 0.35 0.33 0.30 0.29 0.31 0.33 0.33 0.34 0.35 0.33"}, "peaks_in_eV_(and_Mb)": {"r²SCAN, whole hole": "533.5 (0.92), 536.7 (0.80), 539.3 (0.83)", "r²SCAN, half a hole": "533.5 (1.06), 539.1 (0.99)", "LAK, whole hole": "533.6 (0.84), 536.7 (0.77), 539.3 (0.79), 547.2 (0.34)"}, "edge_eV": {"r²SCAN, whole hole": 531.58, "r²SCAN, half a hole": 531.41, "LAK, whole hole": 531.51}, "mean_energy_eV": {"r²SCAN, whole hole": 538.43, "r²SCAN, half a hole": 538.57, "LAK, whole hole": 538.44}}, {"O": "atom 122", "neighbours_(and_how_many_O_each_metal_has)": "In at 2.11 Å (6 O), In at 2.12 Å (5 O), In at 2.25 Å (5 O), In at 2.26 Å (6 O)", "initial-state_shift_in_r²SCAN_eV": 0.35, "cross-section_in_Mb_at_every_0.5_eV_from_528_eV": {"r²SCAN, whole hole": "0.00 0.00 0.00 0.00 0.01 0.04 0.12 0.26 0.46 0.81 1.15 1.18 1.00 0.77 0.59 0.45 0.42 0.44 0.48 0.54 0.59 0.59 0.56 0.52 0.51 0.55 0.60 0.61 0.60 0.54 0.46 0.41 0.40 0.37 0.32 0.30 0.32 0.36 0.37 0.36 0.32"}, "peaks_in_eV_(and_Mb)": {"r²SCAN, whole hole": "533.2 (1.20), 538.3 (0.60), 541.5 (0.61), 547.0 (0.37)", "r²SCAN, half a hole": "533.4 (1.33), 538.1 (0.71), 541.7 (0.80), 546.7 (0.42)", "LAK, whole hole": "533.1 (1.13), 538.4 (0.56), 541.3 (0.59), 547.0 (0.36)"}, "edge_eV": {"r²SCAN, whole hole": 531.46, "r²SCAN, half a hole": 531.45, "LAK, whole hole": 531.38}, "mean_energy_eV": {"r²SCAN, whole hole": 538.43, "r²SCAN, half a hole": 538.48, "LAK, whole hole": 538.39}}, {"O": "atom 159", "neighbours_(and_how_many_O_each_metal_has)": "Ga at 1.86 Å (4 O), Ga at 1.90 Å (4 O), In at 2.14 Å (6 O)", "initial-state_shift_in_r²SCAN_eV": 0.18, "cross-section_in_Mb_at_every_0.5_eV_from_528_eV": {"r²SCAN, whole hole": "0.00 0.00 0.00 0.00 0.00 0.00 0.01 0.03 0.09 0.21 0.38 0.63 0.86 1.05 1.24 1.23 0.99 0.84 0.87 0.81 0.72 0.70 0.74 0.73 0.64 0.58 0.58 0.55 0.47 0.35 0.27 0.25 0.26 0.30 0.31 0.27 0.23 0.23 0.25 0.27 0.28"}, "peaks_in_eV_(and_Mb)": {"r²SCAN, whole hole": "535.2 (1.27), 539.2 (0.75), 544.8 (0.31)", "r²SCAN, half a hole": "535.4 (1.24), 539.2 (0.99)", "LAK, whole hole": "535.3 (1.24), 539.2 (0.72), 544.7 (0.32)"}, "edge_eV": {"r²SCAN, whole hole": 532.64, "r²SCAN, half a hole": 532.6, "LAK, whole hole": 532.6}, "mean_energy_eV": {"r²SCAN, whole hole": 538.42, "r²SCAN, half a hole": 538.84, "LAK, whole hole": 538.4}}, {"O": "atom 125", "neighbours_(and_how_many_O_each_metal_has)": "Ga at 1.83 Å (4 O), In at 2.11 Å (5 O), In at 2.19 Å (6 O)", "initial-state_shift_in_r²SCAN_eV": 0.5, "cross-section_in_Mb_at_every_0.5_eV_from_528_eV": {"r²SCAN, whole hole": "0.00 0.00 0.00 0.00 0.00 0.01 0.03 0.08 0.23 0.54 0.93 1.20 1.13 0.91 0.77 0.71 0.73 0.74 0.63 0.58 0.62 0.68 0.72 0.65 0.57 0.51 0.42 0.40 0.39 0.35 0.33 0.31 0.29 0.28 0.31 0.31 0.32 0.34 0.35 0.39 0.44"}, "peaks_in_eV_(and_Mb)": {"r²SCAN, whole hole": "533.6 (1.22), 538.9 (0.72)", "r²SCAN, half a hole": "533.9 (1.27), 536.0 (0.96), 538.7 (0.93)", "LAK, whole hole": "533.6 (1.17), 539.0 (0.69)"}, "edge_eV": {"r²SCAN, whole hole": 532.05, "r²SCAN, half a hole": 532.0, "LAK, whole hole": 532.01}, "mean_energy_eV": {"r²SCAN, whole hole": 538.32, "r²SCAN, half a hole": 538.58, "LAK, whole hole": 538.3}}, {"O": "atom 167", "neighbours_(and_how_many_O_each_metal_has)": "Ga at 2.00 Å (5 O), In at 2.09 Å (5 O), In at 2.14 Å (6 O), In at 2.18 Å (5 O)", "initial-state_shift_in_r²SCAN_eV": 0.3, "cross-section_in_Mb_at_every_0.5_eV_from_528_eV": {"r²SCAN, whole hole": "0.00 0.00 0.00 0.00 0.00 0.01 0.05 0.14 0.36 0.66 0.83 0.87 0.83 0.78 0.68 0.56 0.51 0.52 0.58 0.67 0.70 0.64 0.62 0.66 0.71 0.75 0.78 0.73 0.63 0.55 0.48 0.42 0.39 0.37 0.33 0.32 0.31 0.31 0.30 0.30 0.33"}, "peaks_in_eV_(and_Mb)": {"r²SCAN, whole hole": "533.4 (0.87), 537.9 (0.70), 541.0 (0.78)", "r²SCAN, half a hole": "533.7 (0.98), 537.6 (0.75), 541.2 (0.97)", "LAK, whole hole": "533.4 (0.83), 537.8 (0.67), 541.1 (0.73)"}, "edge_eV": {"r²SCAN, whole hole": 531.8, "r²SCAN, half a hole": 531.65, "LAK, whole hole": 531.74}, "mean_energy_eV": {"r²SCAN, whole hole": 538.77, "r²SCAN, half a hole": 538.95, "LAK, whole hole": 538.76}}, {"O": "atom 116", "neighbours_(and_how_many_O_each_metal_has)": "In at 2.13 Å (6 O), In at 2.16 Å (6 O), In at 2.16 Å (6 O), In at 2.18 Å (6 O)", "initial-state_shift_in_r²SCAN_eV": 0.28, "cross-section_in_Mb_at_every_0.5_eV_from_528_eV": {"r²SCAN, whole hole": "0.00 0.00 0.00 0.00 0.00 0.00 0.02 0.06 0.14 0.34 0.72 1.07 1.23 1.26 0.96 0.62 0.46 0.40 0.47 0.70 0.90 0.97 0.94 0.85 0.75 0.65 0.55 0.48 0.42 0.38 0.36 0.31 0.26 0.21 0.19 0.19 0.20 0.24 0.28 0.28 0.28"}, "peaks_in_eV_(and_Mb)": {"r²SCAN, whole hole": "534.3 (1.28), 538.5 (0.97)", "r²SCAN, half a hole": "534.4 (1.38), 539.0 (1.12)", "LAK, whole hole": "534.4 (1.23), 538.6 (0.94)"}, "edge_eV": {"r²SCAN, whole hole": 532.33, "r²SCAN, half a hole": 532.2, "LAK, whole hole": 532.36}, "mean_energy_eV": {"r²SCAN, whole hole": 538.23, "r²SCAN, half a hole": 538.51, "LAK, whole hole": 538.27}}, {"O": "atom 156", "neighbours_(and_how_many_O_each_metal_has)": "In at 2.13 Å (7 O), In at 2.14 Å (5 O), In at 2.16 Å (6 O), In at 2.32 Å (6 O)", "initial-state_shift_in_r²SCAN_eV": -0.19, "cross-section_in_Mb_at_every_0.5_eV_from_528_eV": {"r²SCAN, whole hole": "0.00 0.00 0.00 0.00 0.01 0.02 0.06 0.16 0.35 0.62 0.89 1.02 0.89 0.62 0.53 0.65 0.76 0.74 0.80 0.95 0.96 0.83 0.71 0.60 0.53 0.51 0.48 0.44 0.43 0.36 0.29 0.27 0.25 0.24 0.25 0.26 0.29 0.32 0.35 0.37 0.36"}, "peaks_in_eV_(and_Mb)": {"r²SCAN, whole hole": "533.5 (1.02), 537.7 (0.99)", "r²SCAN, half a hole": "533.6 (1.05), 537.8 (1.22)", "LAK, whole hole": "533.6 (0.97), 536.0 (0.75), 537.7 (0.93)"}, "edge_eV": {"r²SCAN, whole hole": 531.77, "r²SCAN, half a hole": 531.61, "LAK, whole hole": 531.77}, "mean_energy_eV": {"r²SCAN, whole hole": 538.28, "r²SCAN, half a hole": 538.48, "LAK, whole hole": 538.29}}], "mean_spectrum_of_those_atoms": {"cross-section_in_Mb_at_every_0.5_eV_from_528_eV": {"r²SCAN, whole hole": "0.00 0.00 0.00 0.00 0.00 0.01 0.05 0.12 0.27 0.51 0.77 0.95 0.97 0.89 0.80 0.74 0.71 0.67 0.68 0.72 0.75 0.75 0.73 0.67 0.61 0.57 0.55 0.51 0.46 0.40 0.36 0.33 0.31 0.29 0.29 0.28 0.29 0.30 0.32 0.33 0.33", "r²SCAN, half a hole": "0.00 0.00 0.00 0.00 0.01 0.04 0.08 0.16 0.30 0.51 0.75 0.94 0.98 0.90 0.83 0.82 0.79 0.78 0.82 0.88 0.92 0.93 0.90 0.84 0.79 0.75 0.72 0.68 0.62 0.53 0.45 0.40 0.37 0.35 0.34 0.33 0.34 0.35 0.36 0.36 0.36", "LAK, whole hole": "0.00 0.00 0.00 0.00 0.00 0.02 0.05 0.13 0.29 0.52 0.75 0.91 0.93 0.88 0.81 0.74 0.69 0.65 0.66 0.69 0.71 0.71 0.70 0.65 0.59 0.55 0.52 0.49 0.45 0.40 0.36 0.33 0.31 0.29 0.28 0.28 0.28 0.30 0.31 0.32 0.32"}, "peaks_in_eV_(and_Mb)": {"r²SCAN, whole hole": "533.8 (0.98), 538.2 (0.76)", "r²SCAN, half a hole": "533.8 (0.99), 538.5 (0.93)", "LAK, whole hole": "533.8 (0.94), 538.3 (0.71)"}, "edge_eV": {"r²SCAN, whole hole": 531.95, "r²SCAN, half a hole": 531.84, "LAK, whole hole": 531.91}, "mean_energy_eV": {"r²SCAN, whole hole": 538.41, "r²SCAN, half a hole": 538.64, "LAK, whole hole": 538.4}}, "run_times": ["r²SCAN ground state, with core levels and field gradients, in VASP (180 atoms): 640 s on 16 vCPUs (Intel Xeon).", "r²SCAN single point with a core hole, and its absorption at that density, in VASP, 8 runs (180 atoms): 1,504 to 3,962 s each on 16 vCPUs (AMD EPYC, Intel Xeon).", "r²SCAN single point with half a core hole, and its absorption at that density, in VASP, 8 runs (180 atoms): 1,498 to 3,308 s each on 16 vCPUs (AMD EPYC, Intel Xeon).", "LAK single point with a core hole, and its absorption at that density, in VASP, 8 runs (180 atoms): 1,632 to 2,904 s each on 16 vCPUs (AMD EPYC, Intel Xeon).", "LAK ground state, with core levels and field gradients, in VASP (180 atoms): 821 s on 16 vCPUs (Intel Xeon)."]}